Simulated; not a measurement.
{"material": "amorphous Sc₀.₉Lu₀.₁O₁.₅ on monolayer WS₂", "family": "amorphous insulators on monolayer channels", "design": {"channel": "WS2", "host": "Sc", "guest": "Lu", "share": 0.1, "nitrogen": 0}, "what": "one periodic stack of amorphous Sc₀.₉Lu₀.₁O₁.₅ and monolayer WS₂, with two interfaces", "formula": "Lu5Sc43W12H8O76S24", "method": "A stack is periodic, with one perfect trigonal prismatic sheet of 12 formula units between the two faces of a film of the insulator. The film was melted and quenched alone by the learned potential PET-MAD, with every mass set to 25 u, and four hydrogens on each face, which extra anions balance (two H₂O in an oxide). Restraints kept it within 21 Å, the anions apart, and each hydrogen on an anion near its face. That potential, with D3's dispersion, laid the sheet on the film and set the stack's height. Then r²SCAN+rVV10 relaxed its atoms for up to about eight steps at Γ, and r²SCAN at one other k-point lined up the sheet and the film's middle by the potentials at their atoms. The insulator's edges are medians over 6 cells of the glass alone, which PET-MAD quenched and r²SCAN relaxed. They are from PBE0 with 1/ε∞ of exact exchange, in one snapshot of PET-MAD's zero-point and 300 K vibrations. The sheet is cut from the 2H crystal, as r²SCAN+rVV10 relaxes that. Its edges are the free sheet's in HSE06, each moved as spin–orbit coupling moves r²SCAN's. The code is our DFT code, but for the crystal, the spin–orbit shifts and the glass's ε∞, which are VASP's.", "check_against_measurements": {"summary": "This method failed its check, against 20 barriers for holes by photoemission on MoS₂ and WS₂ of one or more layers. A change of insulator was 1.31 eV off (root mean square), where 0.5 was allowed and predicting no change gives 1.28. The values were 1.0 eV off, and the worst, one each of TiO₂ and ZnO, 2.5 eV. Three changes of channel on silica were 0.95 eV off, against 0.57. Six conduction edges by internal photoemission were from 0.4 eV too low to 1.4 eV too high. These figures are from before hydrogen was tethered to the anions in the melt. The channel's gap, which the barrier for electrons subtracts, is unchecked, as are the density, the permittivity and the bonds.", "properties": {}}, "caveats": ["The barriers rest on the dipoles of the film's faces, which the potential and the assumed amount of hydrogen set, and the standard errors leave that out. The potential feels no long-range field, and nothing keeps a film unpolarised. So a stack's barriers are for the film's middle, between faces whose own can differ by 2 eV. An insulator that is grown on a sheet may meet it quite differently, and its screening of the sheet's gap isn't included.", "A stack has a gap if r²SCAN gives it over 0.3 eV at its one k-point. The others are averaged in, and the mean is unsound if they are the majority.", "By our own rule, a cell is partly crystallised if its cations' strongest Bragg peak is over half a perfect crystal's. Glassy ones have 0.15 to 0.4 of it, and some lie between.", "The hybrid's gaps of these glasses can miss those of real films by about 2 eV either way. Silica's is 9.9 eV against a measured 8.9 (Afanas'ev and Stesmans, 2000).", "The quick quench leaves defects in some films, such as molecules of water, or silicon with under four anions."], "this_stack": {"electron_barrier_ev": 2.261, "hole_barrier_ev": 1.541, "r2scan_gap_at_one_k_point_ev": 2.358}, "mean_of_all_stacks": {"electron_barrier_ev": 2.48, "hole_barrier_ev": 1.322, "percent_with_a_gap": 93.75}, "partly_crystallised": false, "strongest_bragg_peak_of_the_cations": 0.448, "closest_pair_across_without_hydrogen": {"atoms": "S–O", "angstrom": 2.79}, "hydrogens_on_no_anion": 0, "oxygens_with_two_or_more_hydrogens": 0, "quench_ps": 14.4, "structure_from_learned_potential": {"lattice_angstrom": [[10.97, 0.0, 0.0], [-5.485, 9.5, 0.0], [0.0, 0.0, 22.997]], "sites_fractional": [["W", 0.2099, 0.7102, 0.0708], ["S", 0.8737, 0.3761, 0.0036], ["S", 0.8747, 0.3778, 0.1397], ["W", 0.3739, 0.0425, 0.0717], ["S", 0.0411, 0.7099, 0.0033], ["S", 0.0431, 0.7119, 0.1375], ["W", 0.2104, 0.2106, 0.0729], ["S", 0.8738, 0.8777, 0.0034], ["S", 0.8736, 0.8742, 0.1386], ["W", 0.374, 0.5424, 0.0717], ["S", 0.0428, 0.2112, 0.0071], ["S", 0.0425, 0.2137, 0.1393], ["W", 0.5415, 0.8772, 0.0718], ["S", 0.2088, 0.5434, 0.003], ["S", 0.2086, 0.5446, 0.1393], ["W", 0.5403, 0.3757, 0.0719], ["S", 0.2082, 0.0447, 0.0038], ["S", 0.2067, 0.0419, 0.1401], ["W", 0.7074, 0.7098, 0.0713], ["S", 0.3746, 0.3757, 0.0042], ["S", 0.3752, 0.3775, 0.1405], ["W", 0.8734, 0.0422, 0.0729], ["S", 0.5409, 0.7097, 0.0039], ["S", 0.5407, 0.7099, 0.1398], ["W", 0.7084, 0.2095, 0.0722], ["S", 0.3758, 0.8773, 0.0032], ["S", 0.3745, 0.8767, 0.1392], ["W", 0.8737, 0.5422, 0.0712], ["S", 0.5414, 0.209, 0.0047], ["S", 0.5404, 0.2095, 0.14], ["W", 0.0411, 0.8781, 0.0709], ["S", 0.7069, 0.5424, 0.0036], ["S", 0.7067, 0.5434, 0.1385], ["W", 0.0418, 0.3801, 0.0717], ["S", 0.7092, 0.0434, 0.0041], ["S", 0.7076, 0.0426, 0.1406], ["O", 0.2648, 0.7895, 0.5438], ["O", 0.7855, 0.7141, 0.7885], ["O", 0.1066, 0.1935, 0.6078], ["O", 0.7388, 0.2187, 0.3196], ["Sc", 0.7753, 0.5296, 0.449], ["Sc", 0.6038, 0.2364, 0.3868], ["O", 0.9093, 0.8677, 0.6559], ["O", 0.7303, 0.7222, 0.2596], ["Sc", 0.8046, 0.869, 0.7309], ["O", 0.8395, 0.2139, 0.4212], ["Sc", 0.3745, 0.6984, 0.5765], ["Sc", 0.2338, 0.097, 0.4883], ["Lu", 0.5451, 0.8599, 0.6883], ["Sc", 0.8072, 0.0602, 0.8273], ["Sc", 0.0399, 0.1922, 0.423], ["O", 0.1236, 0.8975, 0.3097], ["Sc", 0.4402, 0.3424, 0.825], ["O", 0.958, 0.7271, 0.4685], ["Sc", 0.0646, 0.6608, 0.5181], ["O", 0.4285, 0.0737, 0.5084], ["O", 0.8806, 0.5744, 0.2514], ["O", 0.385, 0.7214, 0.7639], ["Sc", 0.8787, 0.907, 0.2965], ["O", 0.4116, 0.3881, 0.6664], ["Sc", 0.5453, 0.6915, 0.4149], ["Sc", 0.2381, 0.5899, 0.312], ["O", 0.5247, 0.2741, 0.754], ["O", 0.5278, 0.9227, 0.5967], ["O", 0.5855, 0.0684, 0.7142], ["O", 0.0252, 0.0351, 0.4744], ["Sc", 0.4104, 0.543, 0.7097], ["O", 0.8107, 0.4418, 0.8191], ["O", 0.7699, 0.339, 0.6986], ["Sc", 0.8569, 0.3038, 0.5029], ["O", 0.8141, 0.1161, 0.5552], ["O", 0.6225, 0.4799, 0.5742], ["Sc", 0.2194, 0.5157, 0.4557], ["Sc", 0.8631, 0.8416, 0.4629], ["O", 0.9359, 0.4843, 0.4554], ["O", 0.5435, 0.0321, 0.3965], ["O", 0.8175, 0.8565, 0.549], ["Sc", 0.5566, 0.2778, 0.5444], ["O", 0.4557, 0.2527, 0.3507], ["O", 0.6801, 0.9197, 0.2934], ["Sc", 0.1312, 0.2493, 0.8234], ["O", 0.9737, 0.1377, 0.8834], ["O", 0.255, 0.7151, 0.2485], ["O", 0.2294, 0.9601, 0.4211], ["O", 0.3468, 0.5031, 0.2797], ["O", 0.2315, 0.2246, 0.2989], ["O", 0.6637, 0.8994, 0.7782], ["O", 0.6185, 0.7083, 0.6866], ["O", 0.941, 0.0929, 0.3456], ["O", 0.1898, 0.6881, 0.4381], ["Sc", 0.6967, 0.2437, 0.7801], ["Sc", 0.7264, 0.6856, 0.6129], ["Sc", 0.2248, 0.7377, 0.7268], ["O", 0.2137, 0.0664, 0.6964], ["O", 0.4717, 0.1789, 0.6296], ["O", 0.2033, 0.4158, 0.7603], ["Sc", 0.481, 0.8966, 0.8213], ["Sc", 0.2564, 0.0903, 0.3483], ["Sc", 0.755, 0.5981, 0.3156], ["Sc", 0.0967, 0.7375, 0.2585], ["Sc", 0.0855, 0.8607, 0.6448], ["O", 0.2345, 0.2112, 0.4132], ["O", 0.2904, 0.3911, 0.8693], ["O", 0.0632, 0.6264, 0.3338], ["Sc", 0.5318, 0.6819, 0.2817], ["Sc", 0.0723, 0.7722, 0.3896], ["O", 0.4615, 0.7617, 0.4815], ["O", 0.1931, 0.002, 0.578], ["O", 0.8751, 0.7644, 0.3676], ["O", 0.0374, 0.5582, 0.7094], ["O", 0.8922, 0.2382, 0.7836], ["O", 0.7665, 0.5627, 0.6729], ["O", 0.3193, 0.9284, 0.7833], ["O", 0.5788, 0.3499, 0.8798], ["O", 0.6573, 0.323, 0.4689], ["O", 0.0197, 0.4824, 0.5599], ["O", 0.9794, 0.6851, 0.5958], ["Sc", 0.0625, 0.2156, 0.2734], ["Sc", 0.7224, 0.0402, 0.3716], ["Sc", 0.9162, 0.0269, 0.6037], ["O", 0.3664, 0.2819, 0.5356], ["O", 0.7202, 0.8987, 0.4316], ["O", 0.7731, 0.0033, 0.6653], ["O", 0.1407, 0.411, 0.3778], ["Lu", 0.3759, 0.8896, 0.4514], ["Sc", 0.4792, 0.5068, 0.5233], ["O", 0.4322, 0.7196, 0.3516], ["Sc", 0.1291, 0.9857, 0.7735], ["Sc", 0.1055, 0.3593, 0.5759], ["O", 0.6647, 0.6299, 0.4674], ["O", 0.9717, 0.0368, 0.236], ["Sc", 0.4038, 0.0709, 0.7183], ["Lu", 0.6559, 0.9033, 0.5274], ["O", 0.7434, 0.3111, 0.5807], ["Sc", 0.9034, 0.4845, 0.6292], ["O", 0.7566, 0.4509, 0.3688], ["Sc", 0.0182, 0.3714, 0.7253], ["O", 0.3887, 0.4957, 0.4375], ["O", 0.9609, 0.3109, 0.6453], ["Lu", 0.9327, 0.4053, 0.3621], ["Sc", 0.3637, 0.391, 0.3536], ["Lu", 0.873, 0.5952, 0.7523], ["O", 0.6436, 0.0919, 0.8423], ["O", 0.9701, 0.0267, 0.7791], ["O", 0.4949, 0.5332, 0.7895], ["Sc", 0.3656, 0.582, 0.8342], ["O", 0.0283, 0.3906, 0.2735], ["O", 0.2899, 0.506, 0.543], ["O", 0.5561, 0.6886, 0.5729], ["O", 0.4312, 0.7528, 0.8788], ["O", 0.0573, 0.7924, 0.737], ["O", 0.2533, 0.1644, 0.8148], ["O", 0.0621, 0.3206, 0.4908], ["O", 0.2946, 0.8817, 0.6654], ["Sc", 0.2835, 0.2007, 0.624], ["Sc", 0.3701, 0.9743, 0.5853], ["Sc", 0.7422, 0.1678, 0.6417], ["Sc", 0.5922, 0.375, 0.6729], ["O", 0.3341, 0.649, 0.6597], ["O", 0.5676, 0.5707, 0.3454], ["H", 0.8338, 0.5683, 0.215], ["H", 0.7133, 0.2221, 0.2799], ["H", 0.6943, 0.9711, 0.2575], ["H", 0.986, 0.4123, 0.2412], ["H", 0.7484, 0.4319, 0.8519], ["H", 0.5681, 0.29, 0.9123], ["H", 0.6832, 0.6571, 0.7948], ["H", 0.9875, 0.1664, 0.9238]]}, "structure_after_r2scan": {"lattice_angstrom": [[10.97, 0.0, 0.0], [-5.485, 9.5, 0.0], [0.0, 0.0, 22.997]], "sites_fractional": [["W", 0.251, 0.7271, 0.0678], ["S", 0.9163, 0.392, 0.9996], ["S", 0.9159, 0.3948, 0.1359], ["W", 0.4158, 0.059, 0.0688], ["S", 0.0837, 0.7274, 0.9993], ["S", 0.0819, 0.7268, 0.1349], ["W", 0.2516, 0.2279, 0.0693], ["S", 0.9167, 0.8957, 0.9988], ["S", 0.9149, 0.8907, 0.1356], ["W", 0.4154, 0.5593, 0.0676], ["S", 0.086, 0.2285, 0.0024], ["S", 0.0841, 0.229, 0.1372], ["W", 0.5819, 0.8935, 0.068], ["S", 0.2493, 0.56, 0.9992], ["S", 0.2511, 0.5615, 0.1366], ["W", 0.5817, 0.3923, 0.0673], ["S", 0.2508, 0.0618, 0.0001], ["S", 0.2484, 0.0587, 0.137], ["W", 0.7495, 0.7276, 0.0666], ["S", 0.4155, 0.3923, 0.9996], ["S", 0.418, 0.3949, 0.1368], ["W", 0.9166, 0.0597, 0.0691], ["S", 0.5814, 0.727, 0.9992], ["S", 0.5823, 0.7263, 0.1359], ["W", 0.7496, 0.226, 0.0685], ["S", 0.4164, 0.8943, 0.9996], ["S", 0.4161, 0.8926, 0.1368], ["W", 0.9151, 0.5596, 0.0667], ["S", 0.5826, 0.2242, 0.0007], ["S", 0.583, 0.227, 0.1368], ["W", 0.0821, 0.8943, 0.0673], ["S", 0.7481, 0.5592, 0.9983], ["S", 0.7474, 0.5605, 0.1335], ["W", 0.0844, 0.3956, 0.0687], ["S", 0.75, 0.0597, 0.0005], ["S", 0.7491, 0.0592, 0.1369], ["O", 0.2548, 0.7864, 0.5441], ["O", 0.77, 0.7056, 0.7894], ["O", 0.0944, 0.1904, 0.6088], ["O", 0.7331, 0.2109, 0.3204], ["Sc", 0.7658, 0.5282, 0.4473], ["Sc", 0.5943, 0.2303, 0.3873], ["O", 0.8964, 0.8637, 0.6587], ["O", 0.7325, 0.7221, 0.2608], ["Sc", 0.7898, 0.8639, 0.7337], ["O", 0.8331, 0.2103, 0.4214], ["Sc", 0.3634, 0.6949, 0.5778], ["Sc", 0.2257, 0.0936, 0.4889], ["Lu", 0.5321, 0.8575, 0.6896], ["Sc", 0.7907, 0.0566, 0.829], ["Sc", 0.0303, 0.1873, 0.4252], ["O", 0.0901, 0.8938, 0.3073], ["Sc", 0.4276, 0.3346, 0.8259], ["O", 0.9501, 0.7244, 0.4713], ["Sc", 0.0535, 0.6552, 0.5202], ["O", 0.4145, 0.0704, 0.5085], ["O", 0.8736, 0.5632, 0.2516], ["O", 0.3735, 0.7164, 0.7646], ["Sc", 0.8904, 0.9028, 0.2983], ["O", 0.3966, 0.3836, 0.6683], ["Sc", 0.5377, 0.6878, 0.4167], ["Sc", 0.2343, 0.5923, 0.3124], ["O", 0.5101, 0.2699, 0.754], ["O", 0.5171, 0.9211, 0.5978], ["O", 0.5719, 0.0653, 0.7157], ["O", 0.017, 0.0308, 0.4763], ["Sc", 0.4001, 0.5419, 0.7111], ["O", 0.8059, 0.4379, 0.8199], ["O", 0.7566, 0.3359, 0.6998], ["Sc", 0.8444, 0.3005, 0.5029], ["O", 0.8049, 0.1143, 0.5563], ["O", 0.6065, 0.4733, 0.5776], ["Sc", 0.21, 0.5119, 0.4558], ["Sc", 0.8538, 0.8374, 0.4669], ["O", 0.9256, 0.4819, 0.4549], ["O", 0.539, 0.0283, 0.4001], ["O", 0.8061, 0.8529, 0.5519], ["Sc", 0.545, 0.2743, 0.545], ["O", 0.4439, 0.2452, 0.3508], ["O", 0.6718, 0.9138, 0.2955], ["Sc", 0.1191, 0.2437, 0.8261], ["O", 0.9574, 0.1506, 0.8866], ["O", 0.2464, 0.7195, 0.2498], ["O", 0.2192, 0.9551, 0.4185], ["O", 0.3449, 0.5084, 0.2797], ["O", 0.2192, 0.2233, 0.2988], ["O", 0.6491, 0.8952, 0.7801], ["O", 0.605, 0.7045, 0.6885], ["O", 0.9355, 0.0822, 0.3491], ["O", 0.1795, 0.6829, 0.4384], ["Sc", 0.6797, 0.2382, 0.781], ["Sc", 0.7129, 0.6817, 0.6149], ["Sc", 0.2121, 0.7317, 0.7272], ["O", 0.1987, 0.0607, 0.6975], ["O", 0.4586, 0.1743, 0.6303], ["O", 0.1859, 0.4132, 0.7662], ["Sc", 0.4645, 0.8889, 0.8228], ["Sc", 0.2429, 0.0876, 0.3476], ["Sc", 0.744, 0.5886, 0.3157], ["Sc", 0.083, 0.7319, 0.2597], ["Sc", 0.0736, 0.8579, 0.6464], ["O", 0.2251, 0.207, 0.4134], ["O", 0.28, 0.3833, 0.872], ["O", 0.0556, 0.6254, 0.3348], ["Sc", 0.5322, 0.6844, 0.2844], ["Sc", 0.0596, 0.7652, 0.3923], ["O", 0.4512, 0.7569, 0.4824], ["O", 0.1816, 0.9982, 0.5792], ["O", 0.8585, 0.7451, 0.3724], ["O", 0.0246, 0.553, 0.7096], ["O", 0.8695, 0.2266, 0.7817], ["O", 0.7547, 0.5589, 0.6736], ["O", 0.3061, 0.923, 0.7839], ["O", 0.5648, 0.3235, 0.8774], ["O", 0.6485, 0.3208, 0.4694], ["O", 0.003, 0.4745, 0.5604], ["O", 0.97, 0.6814, 0.5976], ["Sc", 0.0461, 0.214, 0.2776], ["Sc", 0.7146, 0.0324, 0.3726], ["Sc", 0.9038, 0.0237, 0.6065], ["O", 0.354, 0.278, 0.5364], ["O", 0.7119, 0.893, 0.4341], ["O", 0.7595, 0.9991, 0.6673], ["O", 0.1334, 0.4073, 0.3771], ["Lu", 0.3654, 0.8853, 0.4522], ["Sc", 0.4665, 0.502, 0.525], ["O", 0.4272, 0.7196, 0.3533], ["Sc", 0.116, 0.9793, 0.7755], ["Sc", 0.0922, 0.3552, 0.5764], ["O", 0.6534, 0.6238, 0.4708], ["O", 0.9418, 0.0404, 0.2372], ["Sc", 0.3895, 0.0668, 0.7192], ["Lu", 0.6453, 0.8999, 0.5288], ["O", 0.7298, 0.3059, 0.5817], ["Sc", 0.8904, 0.4795, 0.6306], ["O", 0.7456, 0.4412, 0.3682], ["Sc", 0.0021, 0.3655, 0.7271], ["O", 0.3792, 0.4913, 0.4382], ["O", 0.9479, 0.3065, 0.6466], ["Lu", 0.9242, 0.4014, 0.3626], ["Sc", 0.3546, 0.3876, 0.354], ["Lu", 0.8612, 0.5904, 0.7529], ["O", 0.6263, 0.0868, 0.8444], ["O", 0.9554, 0.0187, 0.7849], ["O", 0.4802, 0.526, 0.7911], ["Sc", 0.3468, 0.5712, 0.8347], ["O", 0.0214, 0.3922, 0.2738], ["O", 0.2774, 0.5031, 0.5438], ["O", 0.5442, 0.685, 0.5745], ["O", 0.4089, 0.7425, 0.8799], ["O", 0.0459, 0.7872, 0.738], ["O", 0.2416, 0.1592, 0.8151], ["O", 0.0523, 0.3193, 0.4911], ["O", 0.2838, 0.8781, 0.6663], ["Sc", 0.2703, 0.1962, 0.6251], ["Sc", 0.3586, 0.971, 0.5862], ["Sc", 0.7285, 0.1639, 0.6431], ["Sc", 0.5778, 0.3715, 0.673], ["O", 0.3197, 0.6443, 0.661], ["O", 0.5606, 0.5664, 0.3466], ["H", 0.8275, 0.5578, 0.215], ["H", 0.7055, 0.2063, 0.2804], ["H", 0.7214, 0.9647, 0.2607], ["H", 0.9755, 0.4141, 0.243], ["H", 0.7452, 0.4287, 0.8528], ["H", 0.5616, 0.2425, 0.8952], ["H", 0.6675, 0.6479, 0.7956], ["H", 0.9593, 0.2073, 0.9189]]}, "definitions": "The barrier for holes is the channel's valence edge less the insulator's, and that for electrons is the insulator's conduction edge less the channel's. By our own rule, the glass's valence edge passes over one filled level for every 20 anions, which in oxides usually puts it 0.2 to 0.7 eV under the highest, and with nitrogen can put it further. Its conduction edge passes over up to as many empty levels that are spread over fewer than ten atoms.", "run_times": ["r²SCAN and HSE06 on the channel in our DFT code, 2 runs (3 to 12 atoms): 22 to 28 s each on 16 vCPUs (AMD EPYC, Intel Xeon).", "melt, quench and vibrations of the glass with PET-MAD, 6 runs (105 atoms): 1,965 to 2,564 s each on 4 vCPUs (AMD EPYC).", "r²SCAN relaxation of the glass in our DFT code, 6 runs (105 atoms): 115 to 315 s each on 16 vCPUs (AMD EPYC).", "levels of the glass in our DFT code, once with HSE06 and twice with dielectric-dependent PBE0, 6 runs (105 atoms): 266 to 938 s each on 16 vCPUs (AMD EPYC, Intel Xeon).", "melt and quench of the film with PET-MAD, 16 runs (132 atoms): 1,989 to 4,510 s each on 4 vCPUs (AMD EPYC).", "relaxation of the sheet on the film with PET-MAD and D3, 16 runs (168 atoms): 335 to 875 s each on 4 vCPUs (AMD EPYC, Intel Xeon).", "r²SCAN+rVV10 relaxation of the stack in our DFT code, 16 runs (168 atoms): 76 to 1,269 s each on 16 vCPUs (AMD EPYC, Intel Xeon)."]}